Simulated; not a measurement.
{"formula": "AgCu2InF8", "space_group": "I-4", "property": "orbital make-up of the electronic states", "method": {"name": "r²SCAN+U (U = 3 eV on Cu), with Löwdin's projections of the states", "program": "our DFT code", "known_error": "In our tests on eleven compounds of Cr to Ni, VASP's U, which acts on other orbitals than our DFT code's, gave the d states 1 to 9 points more of the valence edge, in one made the lowest empty state another band's, and moved the d states' centre up by up to 0.4 eV and the anion's p down by up to 0.6 in the five where those were compared, while another choice of orbitals often changes a share by 10 to 60% of itself."}, "notes": ["Our DFT code projects the states on free atoms' orbitals, made orthogonal by Löwdin's method, and our own script averages over energy, so counts and shares are approximate.", "A shell's centre is the mean energy of the middle 80% of its filled states, over all its element's atoms, and its marks are the means around their 10% and 90% points. Its count includes its share of the bonds, so a formally empty shell has one too.", "What a shell has below the lowest energy that is counted, as in the 2s bands of N, O and F, is left out, so its count can be short.", "Energies are from the valence-band top, and states are counted down to −12 eV, or −17 for In 5s. A shell may have gaps between its marks, so its centre is a mean and needn't be a level. Weight in a distant band can pull a mark far out, and the centre too.", "The U lowers the filled states of the shell that it acts on and raises the empty ones, so these figures depend on its size.", "The shares of the highest filled and the lowest empty state are means over any states that are degenerate with them. Those within 0.3 eV can differ, since a flatter band nearby can outweigh that state.", "The rest of the states lies in shells that aren't named, such as most elements' outer s, or in no orbital, as between the atoms. Most metals' empty p shells aren't projected on, so their neighbours' counts and shares take in part of that weight.", "These states are calculated without spin–orbit coupling, which would split In 5p.", "The remaining notes are on the crystal's structure and ground state.", "In our tests on five chlorides and bromides, the gap in r²SCAN with a U was up to 1.5 eV too narrow. We have tested no fluoride, whose gap may be several eV too narrow.", "r²SCAN+U can choose the wrong magnetic order, or give one to a crystal that really has none.", "Where Cu is beyond divalent, the gap and the moments can be false: r²SCAN with a U gave both to LaCuO₃, whose films are paramagnetic metals (Wang et al., arXiv:2504.07369, 2025)."], "caution": "The crystal's structure or ground state is in some doubt; see the notes after the results.", "structure": {"cell": {"a": 5.394, "c": 10.377}, "sites": [["Ag", "2a", 0, 0, 0], ["Cu", "2b", 0, 0, 0.5], ["Cu", "2c", 0, 0.5, 0.25], ["In", "2d", 0, 0.5, 0.75], ["F", "8g", 0.1301, 0.2974, 0.5725], ["F", "8g", 0.1958, 0.7701, 0.1928]], "relaxed_in": "r²SCAN+U (U = 3 eV on Cu)", "starting_structure": "a calculated one from the Alexandria database"}, "values": {"filled_shells": {"Ag 4d": {"electrons_per_atom": 9.9, "centre_eV": -0.57, "lower_mark_eV": -2.3, "upper_mark_eV": -0.1}, "Cu 3d": {"electrons_per_atom": 9.1, "centre_eV": -4.54, "lower_mark_eV": -6.8, "upper_mark_eV": -2.7}, "In 5s": {"electrons_per_atom": 0.4, "centre_eV": -7.3, "lower_mark_eV": -8.1, "upper_mark_eV": -4.5}, "In 5p": {"electrons_per_atom": 0.5, "centre_eV": -5.69, "lower_mark_eV": -7.0, "upper_mark_eV": -3.5}, "F 2p": {"electrons_per_atom": 5.7, "centre_eV": -4.43, "lower_mark_eV": -6.5, "upper_mark_eV": -2.7}}, "shares_within_0.3_eV_of_the_valence_band_top_percent": {"Ag 4d": 82, "F 2p": 15, "Cu 3d": 1, "the rest": 1}, "shares_within_0.3_eV_of_the_conduction_band_bottom_percent": {"Cu 3d": 77, "F 2p": 17, "Ag 4d": 2, "In 5s": 1, "the rest": 3}, "shares_of_the_highest_filled_state_percent": {"Ag 4d": 80, "F 2p": 16, "Cu 3d": 2, "the rest": 1}, "shares_of_the_lowest_empty_state_percent": {"Cu 3d": 76, "F 2p": 16, "Ag 4d": 3, "In 5s": 2, "the rest": 3}, "other_spins_edge_below_the_valence_band_top_eV": 0.04, "other_spins_edge_above_the_conduction_band_bottom_eV": 1.0, "top_and_bottom_have_opposite_spins": false}, "ground_state": {"method": "r²SCAN+U", "program": "our DFT code", "energy_above_hull_meV_per_atom": 86, "magnetic_order": "ferromagnetic", "kind_of_order_is_decided_in_this_method": false}, "notes_on_the_results": {"notes": ["The remaining notes are on the crystal's structure and ground state.", "The magnetic order is undecided, since the lowest states are too close to rank with confidence.", "The gap depends on the order: in r²SCAN+U and on the same k-points, another state, with opposed spins and no net moment, has a gap that is 0.06 eV wider.", "The electrons with a U may settle in several states, and this is the lowest that a search found in this cell."]}, "run_times": {"this_property": ["Our DFT code, r²SCAN+U single point with density of states (12 atoms, 6×6×6 k-mesh, 12×12×12 k-mesh for the density of states, spin-polarised): 77 s on 16 vCPUs (AMD EPYC)."]}}